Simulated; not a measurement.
{"formula": "VW4Mo4", "space_group": "Fmmm", "property": "relaxed structure and formation energy", "method": {"name": "r²SCAN", "program": "dft", "known_error": "On alloys and other crystals with few anions or none in our tests, it missed measured formation enthalpies by 0.05 eV per atom and volumes by 1.5% on average. Its competing phases and elements may have used any of our builds. Put on one zero, their energies agreed within 0.13 meV per atom in nine of ten, but about one magnetic run in fifty ended in another state."}, "notes": ["A learned potential took the relaxation's first steps, and DFT finished it. No distortion of lower symmetry was looked for, except any that an order of spins or orbitals brings, so the crystal may be unstable against one.", "The values with spin–orbit coupling rest on a further run, with no atom moved. All the others leave it out.", "The hull is built from a list of measured and predicted phases of these elements, in the same method. Most of those were relaxed by a learned potential and then loosely by DFT, which in a few left the potential's cell as it was.", "In our tests the cohesive energies of 22 transition metals missed by 0.4 eV per atom on average, and a compound carries its elements' errors in proportion.", "The states at the Fermi level are averaged over about 0.1 eV.", "A label such as W1 counts that element's sites, in the structure's order.", "The formation energy is relative to bcc V, bcc W and bcc Mo.", "Our list of phases has no other structure of this formula, so none was compared."], "values": {"formation_energy_eV_per_atom": -0.051, "energy_above_hull_meV_per_atom": 7, "cohesive_energy_eV_per_atom": 6.61, "band_gap_eV": 0.0, "states_at_fermi_level_per_eV_per_atom": 0.39, "unenhanced_sommerfeld_coefficient_mJ_per_K2_per_mol_of_atoms": 0.93, "density_g_per_cm3": 13.94, "volume_Å3_per_atom": 15.48, "magnetic_order": "none", "formation_energy_with_spin_orbit_eV_per_atom": -0.042, "band_gap_with_spin_orbit_eV": 0.0, "states_at_fermi_level_with_spin_orbit_per_eV_per_atom": 0.39, "dimensions_of_bonding": 3, "is_polar": false, "nearest_neighbours_Å": {"V–Mo": 2.71, "W–W": 2.71}, "neighbours": {"V": "4 Mo at 2.71 Å and 10 W (4 at 2.72, 4 at 3.14 and 2 at 3.15 Å)", "W1": "5 W (2 at 2.71, 2 at 2.73 and 1 at 3.13 Å), 6 Mo (2 at 2.71 and 4 at 3.13 Å) and 3 V (2 at 2.72 and 1 at 3.15 Å)", "W2": "4 W (2 at 2.71 and 2 at 3.15 Å), 8 Mo (4 at 2.72, 2 at 2.73 and 2 at 3.14 Å) and 2 V at 3.14 Å", "Mo": "1 V at 2.71 Å, 7 W (4 at 2.71 to 2.73 and 3 at 3.13 to 3.14 Å) and 6 Mo (3 at 2.72 to 2.74 and 3 at 3.14 to 3.16 Å)"}, "lowest_mixture_of_other_formulas": [{"formula": "VW5Mo6", "space_group": "Immm", "share_of_atoms": 0.736, "formation_energy_eV_per_atom": -0.048, "structure_is_from": "Alexandria"}, {"formula": "V2W3Mo4", "space_group": "P-3m1", "share_of_atoms": 0.172, "formation_energy_eV_per_atom": -0.103, "structure_is_by_analogy": true}, {"formula": "VW7", "space_group": "P4/mmm", "share_of_atoms": 0.092, "formation_energy_eV_per_atom": -0.056, "structure_is_from": "OQMD"}], "energy_above_that_mixture_meV_per_atom": 7}, "structure": {"cell": {"a": 4.442, "b": 9.422, "c": 13.316}, "sites": [["V", "4a", 0, 0, 0], ["W", "8h", 0, 0.334, 0], ["W", "8i", 0, 0, 0.3338], ["Mo", "16m", 0, 0.1664, 0.1656]], "relaxed_in": "r²SCAN", "before_relaxation": {"source": "a calculated one from the Alexandria database", "space_group": "Fmmm", "cell": {"a": 4.474, "b": 9.454, "c": 13.4}, "sites": [["V", "4a", 0, 0, 0], ["W", "8h", 0, 0.334, 0], ["W", "8i", 0, 0, 0.3338], ["Mo", "16m", 0, 0.1663, 0.1656]]}}, "notes_on_the_results": {"notes": ["The relaxed crystal is itself among the listed phases, one from Alexandria.", "No lower state came from starting with parallel or opposed spins."]}, "run_times": {"relaxation_and_ground_state": ["The learned potential PET-OMat, first guess at the structure, which DFT may not use (9 atoms): 9 s on 4 vCPUs (AMD EPYC).", "r²SCAN single point, 10 runs: from 8 s (9 atoms, 240 k-points, light settings) to 45 s (18 atoms, 128 k-points, spin-polarised, light settings) on 4 vCPUs, summing to 3.9 min.", "r²SCAN single point (9 atoms, 648 k-points): 6 s on 16 vCPUs (AMD EPYC).", "r²SCAN relaxation (9 atoms, 324 k-points, 5 steps): 7 s on 16 vCPUs (AMD EPYC).", "r²SCAN single point with band energies (9 atoms, 324 k-points, bands at 259 k-points): 45 s on 4 vCPUs (Intel Xeon 6975P-C).", "r²SCAN single point with density of states (9 atoms, 162 k-points, 1,296-point k-mesh for the density of states): 10 s on 4 vCPUs (Intel Xeon 6975P-C).", "r²SCAN+SOC single point with density of states (9 atoms, 162 k-points, 1,296-point k-mesh for the density of states): 62 s on 4 vCPUs (Intel Xeon 6975P-C).", "Together these used 27 vCPU-minutes."]}}